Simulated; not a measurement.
{"formula": "Y6Bi3SbSe2", "space_group": "C2/m", "property": "optical response and colour of a metal", "method": {"name": "r²SCAN+rVV10", "program": "dft", "known_error": "In our tests on 21 metals, its reflectance near 633 nm missed the measured one by 4 percentage points in the median, but by 19 to 28 in copper, TiN and AuAl₂, and in an earlier test by 38 in VN."}, "notes": ["The spectrum is that of independent particles, without local fields or spin–orbit coupling. The free electrons' damping isn't calculated, but taken as 0.1 eV. The transitions between bands are smeared by 0.1 eV, and their lifetimes, which would smooth peaks and dips, are left out.", "A reflectance is a flat surface's at normal incidence, and the colour is that of its mirror reflection in daylight. They and ε are means over polarisations. The film is free-standing and has that mean ε, and the sunlight is AM1.5G. The sphere is far smaller than the wavelength, and a value for a range is a mean over photon energy.", "The lowest plasmon is taken as the first energy at which ε₁ rises through zero with an ε₂ under 2, or under 5 if that zero is sharp. The strongest peak of energy loss can lie far higher."], "values": {"unscreened_plasma_energy_of_free_electrons_eV": 3.73, "least_unscreened_plasma_energy_over_polarisations_eV": 3.67, "polarisation_of_plasmon_and_onset": "none, as they are those of the mean ε", "lowest_plasmon_eV": 1.0, "interband_onset_eV": null, "width_of_clear_window_above_plasmon_eV": 0.0, "reflectance_percent": {"450 nm": 39, "550 nm": 35, "633 nm": 35, "650 nm": 34}, "permittivity_at_633_nm": {"ε1": 9.1, "ε2": 8.7}, "interband_ε2": {"0.5 eV": 1.9, "0.75 eV": 1.1, "1 eV": 2.0, "1.25 eV": 4.8, "1.5 eV": 5.6, "2 eV": 8.8, "3 eV": 11, "5 eV": 9.4}, "colour_CIELAB": {"L*": 66, "a*": 2, "b*": -4, "C*": 4}, "sunlight_absorbed_by_an_opaque_piece_percent": 62, "daylight_through_a_10_nm_film_percent": 41, "width_of_hyperbolic_range_eV": 0.0, "absorption_of_a_small_sphere_in_water_um2_per_um3": {"400 to 700 nm": 12, "700 to 1350 nm": 8.7}, "mean_interband_ε2_from_800_to_2500_nm": 3.0}, "structure": {"cell": {"a": 7.47, "b": 12.929, "c": 7.469, "beta": 109.49}, "sites": [["Y", "4i", 0.2397, 0, 0.7359], ["Y", "8j", 0.2492, 0.3307, 0.74], ["Bi", "2a", 0, 0, 0], ["Bi", "4g", 0, 0.3359, 0], ["Sb", "2d", 0, 0.5, 0.5], ["Se", "4h", 0, 0.1669, 0.5]], "relaxed_in": "r²SCAN+rVV10", "starting_structure": "a calculated one from the Alexandria database"}, "ground_state": {"method": "r²SCAN+rVV10", "program": "dft", "energy_above_hull_meV_per_atom": 15, "magnetic_order": "none"}, "notes_on_the_results": {"notes": ["The free electrons' plasma energy is 3.73 eV (3.8 along a, 3.8 along b and 3.7 perpendicular to the ab plane). With the transitions between bands, the lowest plasmon lies at 1.00 eV, where the mean ε₁ rises through zero and ε₂, with the free electrons' part, is 3.4. With such a loss a zero counts only if its width is under a fifth of its energy, and this one's width is 0.18 eV, which depends on the assumed damping.", "Up to 8 eV, the mean ε₂ of the transitions between bands has a local peak of 11 at 2.9 eV. It is already over 1 at 0.3 eV, the lowest energy that is looked at, so no onset is given. It is over 1 at the plasmon, so no clear window, in which it would stay under 1, opens there.", "Between 0.5 and 5 eV, a small sphere of it in water absorbs with its most prominent peak at 0.91 eV, where its cross-section for each volume is 31 μm² per μm³ and ε is −3.0 + 2.5i for the polarisation that absorbs most. By 5 eV that cross-section has risen further, to 48. The sphere's plasmon needs ε₁ near −3.5 and a small ε₂.", "From 5.54 eV to 6.08 eV, ε₁ is negative for one polarisation and positive for another, and that is the widest of several such stretches. But to count as hyperbolic it has to be larger in size than ε₂ in both, and no such range is 0.05 eV wide. Within that stretch it comes nearest at 5.68 eV, where ε is −0.41 + 8.5i along b and 0.33 + 7.3i nearly perpendicular to the ab plane."]}, "run_times": {"this_property": ["r²SCAN+rVV10 single point with independent-particle optics (12 atoms, 192 k-points, 96-point k-mesh for the optics, 204 bands, k·p interpolation between the k-points): 74 s on 16 vCPUs (AMD EPYC)."]}}